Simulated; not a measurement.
{"formula": "TaVRu2Sb2", "space_group": "Pm", "property": "relaxed structure and formation energy", "method": {"name": "r²SCAN", "program": "dft", "known_error": "On compounds other than oxides and halides in our tests, it missed measured formation enthalpies by 0.06 eV per atom and volumes by 1.6% on average. Its competing phases and elements may have used any of our builds. Put on one zero, their energies agreed within 0.13 meV per atom in nine of ten, but about one magnetic run in fifty ended in another state."}, "notes": ["A learned potential took the relaxation's first steps, and DFT finished it. No distortion of lower symmetry was looked for, except any that an order of spins or orbitals brings, so the crystal may be unstable against one.", "The values with spin–orbit coupling rest on a further run, with no atom moved. All the others leave it out.", "The hull is built from a list of measured and predicted phases of these elements, in the same method. Most of those were relaxed by a learned potential and then loosely by DFT, which in a few left the potential's cell as it was.", "In our tests the cohesive energies of 22 transition metals missed by 0.4 eV per atom on average, and a compound carries its elements' errors in proportion.", "A label such as Ta1 counts that element's sites, in the structure's order.", "The formation energy is relative to bcc Ta, bcc V, hcp Ru and rhombohedral Sb.", "Our list of phases has no other structure of this formula, so none was compared."], "caution": "Some of these results are doubtful; see the notes after them.", "structure": {"cell": {"a": 8.6, "b": 4.308, "c": 12.899, "beta": 109.45}, "sites": [["Ta", "1a", 0, 0, 0], ["Ta", "1a", 0.2471, 0, 0.4984], ["Ta", "1a", 0.498, 0, -0.0001], ["Ta", "1b", 0.6239, 0.5, 0.7484], ["V", "1a", 0.7481, 0, 0.4966], ["V", "1b", 0.1213, 0.5, 0.7464], ["V", "1b", 0.3746, 0.5, 0.2498], ["V", "1b", 0.8729, 0.5, 0.2499], ["Ru", "1a", 0.1836, 0, 0.8715], ["Ru", "1a", 0.4387, 0, 0.3736], ["Ru", "1a", 0.6873, 0, 0.8746], ["Ru", "1a", 0.9317, 0, 0.3722], ["Ru", "1b", 0.0644, 0.5, 0.1278], ["Ru", "1b", 0.3071, 0.5, 0.624], ["Ru", "1b", 0.5608, 0.5, 0.1269], ["Ru", "1b", 0.8123, 0.5, 0.6209], ["Sb", "1a", 0.125, 0, 0.251], ["Sb", "1a", 0.3716, 0, 0.7489], ["Sb", "1a", 0.6229, 0, 0.2496], ["Sb", "1a", 0.8736, 0, 0.745], ["Sb", "1b", 0.2477, 0.5, 0.9983], ["Sb", "1b", 0.4996, 0.5, 0.4976], ["Sb", "1b", 0.7507, 0.5, 0.0026], ["Sb", "1b", 0.9947, 0.5, 0.4957]], "relaxed_in": "r²SCAN", "before_relaxation": {"source": "a calculated one from the Open Quantum Materials Database", "space_group": "Pm", "cell": {"a": 8.643, "b": 4.326, "c": 12.962, "beta": 109.46}, "sites": [["Ta", "1a", 0, 0, 0], ["Ta", "1a", 0.2479, 0, 0.4984], ["Ta", "1a", 0.4986, 0, 0.0003], ["Ta", "1b", 0.6241, 0.5, 0.7483], ["V", "1a", 0.7488, 0, 0.498], ["V", "1b", 0.1225, 0.5, 0.7479], ["V", "1b", 0.3746, 0.5, 0.2498], ["V", "1b", 0.8738, 0.5, 0.2503], ["Ru", "1a", 0.1846, 0, 0.8724], ["Ru", "1a", 0.4384, 0, 0.3735], ["Ru", "1a", 0.6872, 0, 0.8744], ["Ru", "1a", 0.9331, 0, 0.373], ["Ru", "1b", 0.0641, 0.5, 0.1275], ["Ru", "1b", 0.3081, 0.5, 0.6241], ["Ru", "1b", 0.5617, 0.5, 0.1273], ["Ru", "1b", 0.8127, 0.5, 0.622], ["Sb", "1a", 0.1248, 0, 0.2509], ["Sb", "1a", 0.3711, 0, 0.7491], ["Sb", "1a", 0.6243, 0, 0.2506], ["Sb", "1a", 0.8749, 0, 0.7458], ["Sb", "1b", 0.2486, 0.5, 0.9992], ["Sb", "1b", 0.5008, 0.5, 0.4974], ["Sb", "1b", 0.7507, 0.5, 0.0026], ["Sb", "1b", 0.995, 0.5, 0.4969]]}}, "values": {"formation_energy_eV_per_atom": -0.383, "energy_above_hull_meV_per_atom": 14, "cohesive_energy_eV_per_atom": 5.44, "band_gap_eV": 0.48, "gap_is_direct": false, "least_direct_gap_eV": 0.71, "density_g_per_cm3": 9.99, "volume_Å3_per_atom": 18.77, "magnetic_order": "none", "formation_energy_with_spin_orbit_eV_per_atom": -0.38, "band_gap_with_spin_orbit_eV": 0.46, "least_direct_gap_with_spin_orbit_eV": 0.67, "dimensions_of_bonding": 3, "is_polar": true, "nearest_neighbours_Å": {"V–Ru": 2.59, "Ru–Sb": 2.6, "Ta–Ru": 2.64}, "neighbours": {"Ta1, Ta2, Ta3 and Ta4": "4 Ru at 2.64 to 2.66 Å and 6 Sb at 3.01 to 3.10 Å", "V1, V2, V3 and V4": "4 Ru at 2.59 to 2.64 Å and 6 Sb at 2.99 to 3.06 Å", "Ru1, Ru5 and Ru7": "4 Sb at 2.61 to 2.65 Å, 2 V at 2.60 to 2.64 Å and 2 Ta at 2.64 to 2.66 Å", "Ru2, Ru4 and Ru8": "4 Sb at 2.60 to 2.63 Å, 3 V at 2.60 to 2.63 Å and 1 Ta at 2.66 Å", "Ru3": "4 Ta (1 at 2.64 and 3 at 2.65 Å) and 4 Sb (3 at 2.66 and 1 at 2.67 Å)", "Ru6": "1 V at 2.59 Å, 4 Sb (3 at 2.64 and 1 at 2.68 Å) and 3 Ta (2 at 2.64 and 1 at 2.66 Å)", "Sb1 and Sb8": "4 Ru at 2.60 to 2.64 Å, 2 Ta at 3.01 to 3.05 Å and 4 V at 2.99 to 3.05 Å", "Sb2 and Sb5": "4 Ru at 2.61 to 2.66 Å, 2 V at 3.04 to 3.06 Å and 4 Ta at 3.03 to 3.06 Å", "Sb3": "4 Ru (2 at 2.60 and 2 at 2.62 Å), 5 V (1 at 3.00, 2 at 3.03 and 2 at 3.04 Å) and 1 Ta at 3.04 Å", "Sb4 and Sb6": "4 Ru at 2.62 to 2.68 Å, 3 V at 3.01 to 3.04 Å and 3 Ta at 3.05 to 3.10 Å", "Sb7": "4 Ru (2 at 2.64 and 2 at 2.66 Å), 1 V at 3.01 Å and 5 Ta (4 at 3.05 and 1 at 3.09 Å)"}, "lowest_mixture_of_other_formulas": [{"formula": "TaRuSb", "space_group": "F-43m", "share_of_atoms": 0.5, "formation_energy_eV_per_atom": -0.465, "structure_is_from": "the Materials Project"}, {"formula": "RuSb2", "space_group": "Pnnm", "share_of_atoms": 0.25, "formation_energy_eV_per_atom": -0.286, "structure_is_from": "the Materials Project"}, {"formula": "V2Ru", "space_group": "I4/mmm", "share_of_atoms": 0.25, "formation_energy_eV_per_atom": -0.374, "structure_is_from": "OQMD"}], "energy_above_that_mixture_meV_per_atom": 14}, "notes_on_the_results": {"notes": ["With a gap as narrow as this crystal's, r²SCAN can put the wrong valley lowest, as it does in Ge.", "No moments survive from a start with parallel spins.", "The band gap is indirect, from the zone-boundary point k = (0, 0.5, 0) to the zone-boundary point k = (0, 0.5, 0.5). At their nearest, the two edges' k-points lie 0.26 Å⁻¹ apart. The least direct gap lies at a point near k = (0, 0.5, 0.33). Here k is in the reciprocal axes of the conventional cell.", "In r²SCAN, a gap as narrow as this crystal's is often half the real one, or less."]}, "run_times": {"relaxation_and_ground_state": ["The learned potential PET-OMat, first guess at the structure, which DFT may not use (24 atoms): 13 s on 4 vCPUs (AMD EPYC).", "r²SCAN single point, 3 runs (24 atoms): from 23 s (24 k-points, spin-polarised) to 33 s (144 k-points) on 16 vCPUs (AMD EPYC), summing to 82 s.", "r²SCAN single point (24 atoms, 24 k-points): 28 s on 4 vCPUs (AMD EPYC).", "r²SCAN relaxation (24 atoms, 48 k-points, 4 steps): 27 s on 16 vCPUs (AMD EPYC).", "r²SCAN single point with band energies, 3 runs (24 atoms, 48 k-points): from 28 s (bands at 29 k-points) to 65 s (bands at 116 k-points) on 16 vCPUs, summing to 2.5 min.", "r²SCAN+SOC single point with band energies (24 atoms, 24 k-points, bands at 13 k-points): 63 s on 16 vCPUs (AMD EPYC).", "Together these used 88 vCPU-minutes."]}}